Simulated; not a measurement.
{"formula": "GeS", "space_group": "P6_3mc", "property": "spin–orbit splittings at the band edges", "method": {"name": "r²SCAN with spin–orbit coupling", "program": "dft", "known_error": "In our tests on 11 semiconductors with no atom heavier than tellurium, r²SCAN's split-off energies were typically 5% under the measured ones (in Carrier and Wei, arXiv:cond-mat/0403409), while its gaps are usually too narrow, and its spin splittings have had only one test against measurement (Sakano et al., arXiv:1205.3005)."}, "notes": ["The bands, and so the gap, were made self-consistent with spin–orbit coupling, with no atom moved.", "Coordinates of k are in the reciprocal axes of the conventional cell."], "caution": "The crystal's structure or ground state is in some doubt; see the notes after the results.", "values": {"r²SCAN_gap_without_the_coupling_eV": 0.62, "r²SCAN_gap_with_the_coupling_eV": 0.6, "valence_top_at": "near k = (0.03, 0, 0)", "conduction_bottom_at": "near k = (0.42, 0, 0)", "valence_spin_splitting_meV": 8, "valence_spin_splitting_coefficient_α_eV_Å": 0.08, "conduction_spin_splitting_meV": 30}, "measured": ["Measured on GeS (phase not stated): band gap 1.65 eV (direct).", "Measured on GeS (Pnma): band gap 1.8 eV (300 K).", "Measured on GeS (orthorhombic): band gap 1.6 eV (indirect)."], "structure": {"cell": {"a": 3.485, "c": 8.922}, "sites": [["Ge", "2a", 0, 0, 0], ["S", "2b", "1/3", "2/3", 0.1505]], "relaxed_in": "r²SCAN+rVV10", "starting_structure": "a calculated one from the Alexandria database"}, "ground_state": {"method": "r²SCAN+rVV10", "program": "dft", "energy_above_hull_meV_per_atom": 85, "magnetic_order": "none"}, "notes_on_the_results": {"notes": ["Without the coupling, neither edge is a threefold level that lies clear of the other bands, so no split-off energy is given.", "Spins at the valence edge: the band's two branches lie 7.9 meV apart. The edge lies 0.058 Å⁻¹ from Γ, where time reversal makes them meet, and 4.3 meV higher than the band there. Near Γ they part by 2αk, with a linear coefficient α of 0.08 eV Å across [0 0 1] and next to nothing along it. The spins circle round the point at right angles to k, in Rashba's pattern. Their component along any one axis makes up at most 50% of their squared length, with each direction of k weighted by its splitting squared. Rashba's pattern makes up 100% of the spins' squared length, with the same weights.", "Spins at the conduction edge: the band's two branches lie 30 meV apart. The edge lies 0.173 Å⁻¹ from M, where time reversal makes them meet, and 57 meV lower than the band there. That is more than the splitting, so the edge has been moved by something else, and no linear coefficient describes it. Close to M the band's branches part by 2αk, with α of 0.12 eV Å along [2 1 0] and next to nothing across it, which doesn't count as the edge's.", "The remaining notes are on the crystal's structure and ground state.", "Another structure of this formula, a measured one (COD 2107064) in space group Pnma, lies 65 meV per atom below the crystal.", "At its size, the gap in r²SCAN+rVV10 is typically 20 to 40% too narrow, by our tests, and can be under half the real one."]}, "run_times": {"this_property": ["r²SCAN single point, 2 runs (4 atoms): 5 s (147 k-points) and 6 s (605 k-points) on 4 vCPUs (AMD EPYC).", "r²SCAN single point with band energies, 2 runs (4 atoms, 324 k-points): 7 s (bands at 13 k-points) and 11 s (bands at 121 k-points) on 4 vCPUs (AMD EPYC).", "r²SCAN+SOC single point with band energies (4 atoms, 192 k-points, with a search for the band edges over many further k-points): 7 s on 16 vCPUs (AMD EPYC).", "Together these used 3.8 vCPU-minutes."]}}